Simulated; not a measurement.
{"formula": "SrMg2F6", "space_group": "P-31m", "property": "dielectric response", "method": {"name": "r²SCAN perturbation theory, at 0 K", "program": "dft", "known_error": "In our tests against measurements, in r²SCAN, electronic permittivities of main-group and closed-shell compounds were typically 4% too high (65 crystals), and static ones under 20 were 4% off (85, mostly measured at room temperature)."}, "notes": ["The indices and the reflectance, at normal incidence, hold well below the gap and above the vibrations, and the polarisability is by Clausius and Mossotti's relation.", "Tensors have x along a and y in the plane of a and b, and a Born tensor is that of the atom at its site's listed position, with a row for each direction of the field.", "The listed frequencies are harmonic, at Γ and transverse, with each degenerate set given once. Stability away from Γ wasn't calculated.", "The remaining notes are on the crystal's structure and ground state.", "The gap of a halide in r²SCAN is typically 25 to 35% too narrow, by our tests."], "structure": {"cell": {"a": 5.227, "c": 5.181}, "sites": [["Sr", "1a", 0, 0, 0], ["Mg", "2d", "1/3", "2/3", 0.5], ["F", "6k", 0.3681, 0, 0.2904]], "relaxed_in": "r²SCAN", "starting_structure": "a calculated one from the Alexandria database"}, "values": {"static_permittivity": 6.0, "electronic_permittivity": 1.96, "ionic_permittivity": 4.04, "refractive_index": 1.4, "principal_refractive_indices": [1.398, 1.399, 1.399], "birefringence": 0.0, "reflectance_below_the_gap": 0.028, "electronic_polarisability_Å3_per_formula_unit": 7.07, "static_permittivity_tensor": [[5.67, 0, 0], [0, 5.67, 0], [0, 0, 6.65]], "electronic_permittivity_tensor": [[1.96, 0, 0], [0, 1.96, 0], [0, 0, 1.96]], "born_charges_e": [{"site": "Sr", "mean": 2.4, "tensor": [[2.33, 0, 0], [0, 2.33, 0], [0, 0, 2.53]]}, {"site": "Mg", "mean": 1.96, "tensor": [[2.01, 0, 0], [0, 2.01, 0], [0, 0, 1.86]]}, {"site": "F", "mean": -1.05, "tensor": [[-1.08, 0, -0.26], [0, -1.04, 0], [-0.26, 0, -1.04]]}], "infrared_active_frequencies_cm-1": [107, 140, 234, 266, 331, 422, 453], "permittivity_that_each_adds": [1.08, 1.4, 0.04, 0.11, 0.16, 0.88, 0.37], "other_optical_frequencies_cm-1": [148, 214, 227, 304, 372, 403, 411, 454, 472], "highest_polar_longitudinal_frequency_cm-1": 579}, "ground_state": {"method": "r²SCAN", "program": "dft", "energy_above_hull_meV_per_atom": 21, "magnetic_order": "none"}, "notes_on_the_results": {"notes": ["Of the 4.04 that the ions add to the mean permittivity, 1.40 comes from the vibration at 140 cm⁻¹ (kinetic energy 55% Sr and 40% F), 1.08 from that at 107 cm⁻¹ (65% F and 35% Sr) and 0.88 from that at 422 cm⁻¹ (59% Mg and 41% F). The polar vibrations' mean frequency, weighted by what each adds and taken over inverse squares, is 151 cm⁻¹.", "The lowest optical vibration's kinetic energy is 65% F and 35% Sr, and the highest one's 51% Mg and 49% F.", "The structure's symmetry forbids piezoelectricity."]}, "run_times": {"this_property": ["r²SCAN DFPT Γ-point phonons, permittivity and Born charges with their ground state (9 atoms, 81 k-points, further k-points of its own for the field's response): 14 s on 16 vCPUs (AMD EPYC)."]}}